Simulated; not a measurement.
{"formula": "Li4PdSbO6", "space_group": "C2", "property": "refractive index and optical absorption", "method": {"name": "r²SCAN by independent particles, moved to HSE06's gap, without excitons, local fields, phonons or spin–orbit coupling", "program": "dft", "known_error": "We have no test on magnets, and in our tests on 54 other crystals with direct gaps over 1.2 eV, it missed the refractive index measured below the gap by 3% on average."}, "notes": ["Spin–orbit coupling, which is left out, may change the gap and this spectrum.", "The onsets share the error of HSE06's gap. In our one test on a magnet of a 4d or 5d metal HSE06's gap was about 2 eV wider than the measured one, and in 44 magnetic insulators of 3d metals it missed by 0.7 eV on average.", "The remaining notes are on the crystal's structure and ground state.", "r²SCAN can choose the wrong magnetic order, or give one to a crystal that really has none."], "caution": "Some of these results are doubtful; see the notes after them.", "values": {"refractive_index_at_long_wavelengths": 2.08, "electronic_permittivity": 4.32, "refractive_index_at_589_nm": 2.25, "refractive_index_at_589_nm_by_polarisation": {"nearly perpendicular to the ab plane": 2.11, "at 8° from b": 2.26, "at 7° from a": 2.36}, "birefringence_at_long_wavelengths": 0.162, "birefringence_at_589_nm": 0.245, "abbe_number": null, "onset_of_direct_absorption_at_1_per_μm_eV": 2.16, "onset_above_band_gap_eV": 0.11, "onset_of_direct_absorption_at_10_per_μm_eV": 2.71, "direct_absorption_at_589_nm_per_μm": 0, "efficiency_of_an_ideal_solar_cell_0.5_μm_thick_by_direct_absorption_percent": 10.1}, "structure": {"cell": {"a": 5.177, "b": 9.153, "c": 5.118, "beta": 108.44}, "sites": [["Li", "2a", 0, 0, 0], ["Li", "2a", 0, 0.3165, 0], ["Li", "2a", 0, 0.6631, 0], ["Li", "2b", 0, 0.1613, 0.5], ["Pd", "2b", 0, 0.8301, 0.5], ["Sb", "2b", 0, 0.4984, 0.5], ["O", "4c", 0.2311, 0.4927, 0.2589], ["O", "4c", 0.2353, 0.6498, 0.7403], ["O", "4c", 0.2448, 0.3394, 0.7259]], "relaxed_in": "r²SCAN", "starting_structure": "a calculated one from the Open Quantum Materials Database"}, "ground_state": {"method": "r²SCAN", "program": "dft", "energy_above_hull_meV_per_atom": 51, "magnetic_order": "antiferromagnetic"}, "notes_on_the_results": {"notes": ["Every transition is moved up by 1.37 eV, which makes the least direct gap 2.16 eV, as in HSE06. The band gap in HSE06 is 2.06 eV, and without phonons nothing is absorbed between the two.", "The transition across r²SCAN's least direct gap is weak: its Kane energy 2|p|²/m is 0.01 eV, as a mean over polarisations. No transition at that point up to 3.0 eV higher has a mean Kane energy of 1 eV.", "Some polarisation reaches 1 per μm at 2.16 eV, and at 2.25 eV all of them do, a spread of 0.10 eV. The first polarisation lies at 37° from a and the last at 16° from c, 90° apart.", "Up to 9 eV, the mean ε₂, smoothed by 0.1 eV, has peaks of 0.53 at 2.3 eV, 1.1 at 2.8 eV and 5.8 at 5.2 eV.", "The mean index rises by 0.0842 from 656 to 486 nm, for an Abbe number of 14.8, which doesn't count, since the crystal absorbs at or near those wavelengths.", "Sunlight (AM1.5G) offers 13.4 mA/cm² above the band gap of 2.06 eV, of which a film 500 nm thick on a mirror, with no reflection at its front, absorbs 6.3 by direct transitions. With only the radiative loss of a perfect absorber with that gap, a film's efficiency would be 10.1%. That is as uncertain as the absorption near the edge.", "The shift exceeds the gap that it corrects, so the strength of the absorption near the edge is uncertain. Where that absorption is strong, the index is uncertain too, even at long wavelengths. In a magnet one shift for all transitions is crude, and those within an ion's own shell, which colour many such crystals, are missing. If p, d or f levels of Sb form a band edge, spin–orbit coupling mixes them, which can brighten a weak or forbidden transition, though not one that parity forbids, and can shrink the spread between polarisations.", "The remaining notes are on the crystal's structure and ground state.", "Without a U, the gap in r²SCAN of a compound with moments on an open d shell can be several times too narrow."]}, "run_times": {"this_property": ["HSE06 single point with band energies (24 atoms, 32 k-points, bands at 6 k-points, spin-polarised): 74 s on 16 vCPUs (Intel Xeon).", "r²SCAN single point with independent-particle optics (24 atoms, 168 k-points, 42-point k-mesh for the optics, 149 bands, k·p interpolation between the k-points, spin-polarised): 48 s on 16 vCPUs (Intel Xeon).", "r²SCAN single point with independent-particle optics (24 atoms, 168 k-points, 1 k-point for the optics, 40 empty bands, spin-polarised): 89 s on 16 vCPUs (Intel Xeon).", "Together these used 56 vCPU-minutes."]}}